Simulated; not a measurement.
{"material": "amorphous SiO₂/largely crystalline HfO₂ with an oxide layer of 50% Ba and 50% Nb", "family": "dipole layers between amorphous silica and largely crystalline hafnia", "design": {"dopant": "Ba", "codopant": "Nb", "share": 50}, "added_cations_1e14_per_cm2": {"Ba": 3.63, "Nb": 3.63}, "method": "Learned potentials made this structure. NEP89 quenched the two films, and PET-MAD relaxed them, and then, with every mass set to 25 u, melted the middle of the stack at 5000 K, held it at 3200 K for 4.5 ps, cooled it to 1400 K in 9 ps and then to 100 K, and relaxed it. r²SCAN at 500 eV (PAW, Γ point, dipole correction) then relaxed it for up to 12 steps, towards 0.12 eV/Å. Atoms tagged 0 stayed where the potentials put them, and those tagged 2 moved as one body. The undoped stacks' and crystalline oxides' values were calculated beforehand in the DFT code, with the same PAW files. A threshold shift is the vacuum step of a blank, which is the same stack with a layer of HfO₂, less this stack's.", "check_against_measurements": "This method missed its check: for six elements, differences between mean shifts were 0.32 V off, where 0.25 was allowed and predicting no change gives 0.44. That supports a large change's direction, and not its size. The other quantities are unchecked. No measured shift was compared for Ba. No measured shift was compared for Nb.", "limits": "There is no silicon channel, gate metal or fixed charge, and the layer was put at the interface by hand. The potentials have no explicit long-range electrostatics. PET-MAD's energies favour large dipoles more than r²SCAN's do, so it probably exaggerates differences between layers. The slab's free faces can set its gap. The melt's height is fixed by an assumed volume for each oxide, which the added thickness mostly repeats.", "note": "This is one small glass. Its step scatters from glass to glass by 0.6 to 1.2 V, depending on the layer, so only the mean of many is a prediction. A state's shares are as the DFT code divides it among the atoms, and another division would give other shares.", "zero_of_the_shifts": "The blank only adds HfO₂ to HfO₂, which should shift nothing, yet its vacuum step lies 0.26 ± 0.05 V from that of the stack with no layer, for an unknown cause. So the zero of these shifts is unsure by about that much, and those from the blank were mostly more negative than the measured ones.", "threshold_shift_of_all_cells_V": {"mean": -0.804, "standard_error": 0.074, "cells": 128, "mean_from_the_stack_with_no_layer": -0.539}, "r2SCAN": {"vacuum_step_hafnia_less_silica_eV": -0.466, "slab_gap_eV": 3.168, "highest_filled_state_shares": {"O": 0.94, "Si": 0.0, "Hf": 0.04, "Ba": 0.0, "Nb": 0.01}, "lowest_empty_state_shares": {"O": 0.32, "Si": 0.0, "Hf": 0.04, "Ba": 0.01, "Nb": 0.62}, "threshold_shift_V": -1.035, "largest_force_left_eV_per_angstrom": 0.117, "dopants": {"Ba": {"effective_coordination_number": 6.09, "oxygen_bond_angstrom": 2.722, "share_of_its_oxygens_on_Si": 0.55, "share_of_its_oxygens_on_Hf": 0.45}, "Nb": {"effective_coordination_number": 4.82, "oxygen_bond_angstrom": 1.955, "share_of_its_oxygens_on_Si": 0.05, "share_of_its_oxygens_on_Hf": 0.85}}, "Si_O_Si_bridges": 45, "oxygens_on_one_Si": 6, "O_O_bonds": 0}, "structure_from_the_learned_potentials": {"cell_angstrom": [10.5, 10.5, 30.0], "elements": "O Si O O O O Si O O O Si O O O Si O O Si O Si O Si O O O Si O Si Si O Si Si O O O O Si O O O O O Si O O O O O Si Si Si Si O O O O O O O O Si O O Si Si Si O O Si O Si O O Hf O Hf Hf Hf Hf O Hf O Hf Hf O O Hf O Hf O Hf O Hf O O Hf O O O Hf O Hf O O O O O O O O O O Hf O O O O O O O O O O O Hf Hf Hf O Hf O O Hf O O O O Hf O Hf O Hf O O O Ba O Ba O O O Nb Ba O O Nb O O O Nb O O Ba O Nb O O", "tags": "0101000010011010010001010111010000100011110111101101010110111110100100111122112212211212121122221111122122211221212221111222122111121211122221211111111111111111111111", "positions_angstrom": [[2.121, 7.28, 5.356], [6.609, 8.774, 10.104], [10.264, 1.556, 8.091], [4.96, 3.036, 13.494], [2.691, 8.242, 7.845], [8.355, 8.876, 6.91], [4.831, 10.38, 6.239], [0.05, 10.174, 6.13], [6.973, 0.426, 13.203], [6.27, 8.581, 8.478], [0.687, 0.964, 6.867], [2.644, 9.5, 11.696], [1.532, 2.617, 9.966], [10.127, 7.461, 5.727], [1.67, 8.188, 11.589], [0.096, 8.623, 8.143], [5.405, 4.219, 6.506], [5.166, 4.798, 10.21], [1.073, 3.748, 7.696], [0.381, 2.865, 8.85], [3.674, 9.359, 5.661], [9.181, 3.443, 11.256], [3.021, 3.514, 5.832], [6.751, 6.074, 12.998], [0.8, 4.905, 5.372], [4.29, 2.424, 12.133], [8.422, 8.234, 13.506], [4.037, 3.954, 14.611], [0.868, 6.426, 5.939], [4.608, 3.31, 10.772], [1.425, 3.586, 6.12], [3.498, 0.993, 8.462], [4.831, 1.484, 5.765], [4.603, 10.494, 7.832], [7.492, 10.062, 10.657], [6.742, 6.724, 6.748], [9.913, 8.779, 6.68], [4.023, 2.496, 8.064], [3.38, 0.649, 9.978], [1.967, 4.782, 11.517], [9.45, 0.075, 12.521], [8.191, 2.157, 11.487], [6.857, 8.356, 6.992], [4.301, 5.852, 11.093], [2.521, 7.138, 12.458], [9.656, 3.544, 9.689], [6.704, 4.765, 10.627], [1.055, 6.288, 7.558], [3.121, 5.695, 12.199], [7.394, 5.897, 11.567], [1.317, 7.613, 8.448], [9.699, 9.152, 13.35], [0.813, 2.128, 5.717], [0.299, 8.424, 12.353], [2.126, 0.716, 7.61], [4.615, 0.827, 12.102], [2.643, 2.416, 12.329], [6.137, 9.443, 5.996], [0.068, 3.075, 12.116], [1.477, 7.592, 10.07], [3.97, 10.203, 11.121], [8.811, 4.982, 11.755], [3.623, 5.21, 13.645], [5.452, 5.758, 7.119], [7.968, 0.549, 11.966], [3.242, 7.932, 6.328], [4.287, 6.706, 6.512], [5.103, 9.077, 10.789], [4.372, 2.923, 6.521], [5.309, 5.519, 8.726], [1.551, 3.233, 11.461], [7.223, 7.369, 10.73], [4.34, 2.049, 20.898], [2.628, 8.47, 20.567], [2.591, 3.391, 22.623], [4.341, 4.805, 23.109], [9.519, 3.582, 17.155], [9.638, 3.204, 20.547], [4.341, 10.053, 23.122], [6.095, 5.917, 22.829], [5.982, 8.234, 20.549], [9.59, 3.388, 22.627], [0.841, 4.803, 23.109], [9.754, 8.552, 20.341], [0.51, 2.132, 17.186], [2.591, 0.665, 22.826], [7.966, 5.861, 19.194], [4.34, 8.679, 24.594], [1.227, 0.883, 18.504], [7.837, 3.43, 24.582], [10.32, 8.9, 16.828], [6.475, 7.282, 18.574], [9.592, 2.137, 24.211], [2.59, 8.639, 22.639], [4.337, 3.433, 24.58], [0.842, 10.051, 23.122], [7.731, 2.074, 20.824], [5.928, 4.814, 18.874], [0.84, 4.354, 21.108], [6.705, 8.85, 17.297], [7.89, 7.392, 20.681], [7.843, 4.803, 23.112], [0.84, 6.237, 24.64], [4.372, 9.816, 21.064], [4.342, 0.994, 24.639], [6.088, 3.393, 22.625], [6.088, 8.641, 22.639], [8.938, 3.066, 15.388], [7.789, 4.602, 20.852], [0.842, 0.993, 24.641], [0.844, 3.432, 24.58], [10.168, 9.891, 18.605], [2.591, 7.384, 24.218], [4.264, 4.511, 20.992], [7.846, 6.237, 24.643], [9.591, 0.66, 22.831], [6.093, 0.666, 22.829], [2.834, 9.766, 18.985], [0.716, 1.995, 20.16], [1.688, 10.107, 16.713], [8.867, 2.283, 18.677], [9.592, 5.915, 22.825], [9.589, 8.637, 22.638], [4.341, 6.238, 24.638], [5.947, 3.396, 20.482], [7.84, 10.051, 23.124], [6.091, 2.141, 24.21], [7.601, 0.231, 17.403], [2.582, 3.406, 20.452], [8.255, 10.014, 20.616], [8.466, 8.354, 16.479], [2.592, 2.142, 24.208], [4.28, 7.326, 20.438], [2.59, 5.918, 22.824], [4.852, 9.558, 16.762], [0.233, 5.184, 16.784], [4.384, 0.65, 19.511], [7.841, 0.992, 24.644], [9.593, 7.384, 24.218], [0.841, 8.679, 24.594], [6.093, 7.386, 24.22], [1.111, 7.252, 20.039], [7.836, 8.677, 24.596], [6.097, 9.777, 19.2], [8.561, 6.01, 14.85], [3.932, 6.839, 17.415], [0.897, 1.647, 14.664], [10.381, 9.497, 14.815], [1.325, 7.572, 17.227], [6.01, 1.858, 18.971], [0.822, 5.973, 18.423], [5.768, 8.336, 13.586], [2.151, 4.82, 18.919], [5.063, 4.493, 15.807], [3.102, 8.698, 16.689], [3.202, 8.388, 14.99], [6.19, 7.122, 16.033], [9.799, 4.708, 19.118], [7.697, 0.847, 19.28], [0.865, 9.651, 21.036], [9.532, 7.225, 18.685], [6.753, 1.819, 15.307], [2.888, 3.058, 15.162], [5.452, 5.827, 17.209], [2.941, 1.944, 18.831], [7.894, 5.047, 17.274]]}, "structure_after_r2SCAN": {"cell_angstrom": [10.5, 10.5, 30.0], "elements": "O Si O O O O Si O O O Si O O O Si O O Si O Si O Si O O O Si O Si Si O Si Si O O O O Si O O O O O Si O O O O O Si Si Si Si O O O O O O O O Si O O Si Si Si O O Si O Si O O Hf O Hf Hf Hf Hf O Hf O Hf Hf O O Hf O Hf O Hf O Hf O O Hf O O O Hf O Hf O O O O O O O O O O Hf O O O O O O O O O O O Hf Hf Hf O Hf O O Hf O O O O Hf O Hf O Hf O O O Ba O Ba O O O Nb Ba O O Nb O O O Nb O O Ba O Nb O O", "tags": "0101000010011010010001010111010000100011110111101101010110111110100100111122112212211212121122221111122122211221212221111222122111121211122221211111111111111111111111", "positions_angstrom": [[2.121, 7.28, 5.356], [6.662, 8.769, 10.083], [10.264, 1.556, 8.091], [5.136, 3.056, 13.316], [2.691, 8.242, 7.845], [8.355, 8.876, 6.91], [4.831, 10.38, 6.239], [0.05, 10.174, 6.13], [7.088, 0.455, 13.164], [6.27, 8.581, 8.478], [0.687, 0.964, 6.867], [2.71, 9.437, 11.671], [1.557, 2.56, 9.917], [10.127, 7.461, 5.727], [1.742, 8.128, 11.545], [0.096, 8.623, 8.143], [5.405, 4.219, 6.506], [5.233, 4.77, 10.189], [1.073, 3.748, 7.696], [0.381, 2.865, 8.85], [3.674, 9.359, 5.661], [9.251, 3.451, 11.249], [3.021, 3.514, 5.832], [6.819, 6.077, 12.927], [0.8, 4.905, 5.372], [4.398, 2.396, 12.032], [8.491, 8.293, 13.352], [4.217, 3.853, 14.512], [0.868, 6.426, 5.939], [4.7, 3.258, 10.657], [1.425, 3.586, 6.12], [3.498, 0.993, 8.462], [4.831, 1.484, 5.765], [4.603, 10.494, 7.832], [7.537, 10.067, 10.617], [6.742, 6.724, 6.748], [9.913, 8.779, 6.68], [4.023, 2.496, 8.064], [3.383, 0.608, 9.967], [2.053, 4.753, 11.397], [9.56, 0.093, 12.39], [8.261, 2.168, 11.438], [6.857, 8.356, 6.992], [4.399, 5.794, 11.13], [2.529, 7.057, 12.436], [9.691, 3.581, 9.676], [6.785, 4.757, 10.558], [1.055, 6.288, 7.558], [3.172, 5.635, 12.181], [7.455, 5.897, 11.503], [1.317, 7.613, 8.448], [9.795, 9.16, 13.198], [0.813, 2.128, 5.717], [0.322, 8.379, 12.184], [2.126, 0.716, 7.61], [4.695, 0.793, 12.037], [2.75, 2.41, 12.24], [6.137, 9.443, 5.996], [0.155, 3.077, 12.07], [1.545, 7.527, 10.038], [4.018, 10.161, 11.088], [8.88, 4.991, 11.727], [3.584, 5.082, 13.627], [5.452, 5.758, 7.119], [8.055, 0.562, 11.91], [3.242, 7.932, 6.328], [4.287, 6.706, 6.512], [5.154, 9.045, 10.757], [4.372, 2.923, 6.521], [5.309, 5.519, 8.726], [1.628, 3.212, 11.393], [7.305, 7.362, 10.657], [4.809, 2.002, 20.509], [3.093, 8.416, 20.184], [3.051, 3.353, 22.233], [4.801, 4.768, 22.719], [9.954, 3.554, 16.8], [10.084, 3.188, 20.174], [4.801, 10.015, 22.732], [6.556, 5.88, 22.439], [6.441, 8.204, 20.183], [10.05, 3.35, 22.237], [1.301, 4.765, 22.719], [10.196, 8.516, 19.998], [0.916, 2.1, 16.892], [3.051, 0.628, 22.436], [8.406, 5.833, 18.814], [4.8, 8.641, 24.204], [1.632, 0.835, 18.182], [8.297, 3.392, 24.192], [10.639, 8.801, 16.598], [6.881, 7.245, 18.233], [10.052, 2.099, 23.821], [3.05, 8.601, 22.249], [4.798, 3.396, 24.19], [1.302, 10.013, 22.732], [8.14, 2.005, 20.454], [6.356, 4.779, 18.533], [1.297, 4.327, 20.707], [7.08, 8.826, 16.938], [8.353, 7.341, 20.308], [8.303, 4.765, 22.722], [1.301, 6.199, 24.25], [4.819, 9.782, 20.666], [4.802, 0.956, 24.249], [6.548, 3.355, 22.235], [6.549, 8.603, 22.249], [9.308, 3.001, 15.082], [8.246, 4.551, 20.458], [1.302, 0.955, 24.251], [1.304, 3.394, 24.19], [10.49, 9.89, 18.316], [3.052, 7.346, 23.828], [4.705, 4.462, 20.6], [8.307, 6.199, 24.252], [10.051, 0.622, 22.441], [6.553, 0.628, 22.438], [3.305, 9.692, 18.564], [1.127, 1.947, 19.82], [1.973, 10.067, 16.415], [9.283, 2.265, 18.33], [10.052, 5.878, 22.434], [10.049, 8.599, 22.248], [4.801, 6.2, 24.248], [6.398, 3.348, 20.095], [8.3, 10.013, 22.734], [6.552, 2.103, 23.82], [8.033, 0.185, 17.035], [3.033, 3.365, 20.073], [8.643, 9.95, 20.303], [8.814, 8.232, 16.195], [3.052, 2.104, 23.818], [4.746, 7.287, 20.092], [3.05, 5.88, 22.434], [5.246, 9.515, 16.328], [0.668, 5.16, 16.415], [4.837, 0.619, 19.123], [8.302, 0.954, 24.254], [10.053, 7.346, 23.828], [1.302, 8.641, 24.204], [6.553, 7.348, 23.83], [1.562, 7.213, 19.668], [8.297, 8.64, 24.206], [6.539, 9.742, 18.817], [8.856, 5.992, 14.555], [4.281, 6.893, 17.132], [1.167, 1.462, 14.423], [10.591, 9.452, 14.6], [1.732, 7.535, 16.89], [6.461, 1.815, 18.554], [1.281, 5.92, 18.055], [5.915, 8.42, 13.502], [2.616, 4.761, 18.512], [5.3, 4.455, 15.619], [3.438, 8.705, 16.387], [3.438, 8.44, 14.676], [6.534, 7.052, 15.739], [10.244, 4.704, 18.753], [8.155, 0.788, 18.921], [1.334, 9.623, 20.634], [9.99, 7.228, 18.291], [6.981, 1.936, 15.237], [3.221, 2.812, 15.101], [5.774, 5.833, 16.943], [3.352, 1.88, 18.486], [8.314, 4.99, 16.931]]}, "run_times": ["melt and quench of 2 cells with the learned potential PET-MAD, 64 runs (166 atoms): 2,887 to 5,037 s each on 4 vCPUs (AMD EPYC, Intel Xeon).", "r²SCAN relaxation, 128 runs (166 atoms): 111 to 1,310 s each on 16 vCPUs (AMD EPYC, Intel Xeon).", "HSE06 single point, 4 runs (166 atoms): 377 to 458 s each on 16 vCPUs (AMD EPYC)."]}